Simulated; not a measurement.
{"formula": "ThC2", "space_group": "C2/c", "property": "relaxed structure and ground state", "method": {"name": "vdW-DF3-opt2", "program": "VASP 6.6.1", "in_general": "The crystal is relaxed with density functional theory in VASP, a plane-wave PAW code, using vdW-DF3-opt2, a nonlocal van der Waals functional, with spin. DFT starts from a learned potential's guess (PET-MAD or PET-OMat) where that lies near the starting structure, and from the starting structure too where the guess goes far. A few collinear magnetic orders are tried wherever a moment survives, and the relaxation keeps the starting symmetry unless such an order lowers it. All this is at 0 K, for perfectly ordered crystals, without zero-point energy, spin–orbit coupling or a Hubbard U. VASP gives the energies, forces and stresses, and our own optimiser moves the atoms and the cell, with the stress corrected for the finite cutoff."}, "notes": ["Thorium has no stable isotope, so this crystal is radioactive."], "structure": {"cell": {"a": 6.702, "b": 4.239, "c": 6.684, "beta": 103.89}, "sites": [["Th", "4e", 0, 0.2022, 0.25], ["C", "8f", 0.199, 0.3698, 0.9476]], "relaxed_in": "vdW-DF3-opt2", "starting_structure": "a calculated one from the Materials Project", "before_relaxation": {"space_group": "C2/c", "cell": {"a": 6.728, "b": 4.269, "c": 6.728, "beta": 103.74}, "sites": [["Th", "4e", 0, 0.2111, 0.25], ["C", "8f", 0.1994, 0.3677, 0.9469]]}}, "values": {"volume_Å3_per_atom": 15.36, "density_g_per_cm3": 9.23, "formation_energy_eV_per_atom": -0.332, "band_gap_eV": 0.0, "magnetic_order": "none"}, "notes_on_the_results": {"notes": ["Relaxed ThC₂: space group C2/c, 6 atoms in the primitive cell, 15.36 Å³ per atom, 9.23 g/cm³", "Neighbours: Th has 10 C at 2.44 to 2.93 Å and 6 Th (2 at 3.76 and 4 at 3.97 Å). C has 1 C at 1.33 Å and 5 Th at 2.44 to 2.93 Å.", "Formation energy: −0.332 eV per atom, from fcc Th (space group Fm-3m) and graphite (space group P6_3/mmc).", "Magnetism: no moments. No lower state came from starting with parallel spins.", "Band gap (vdW-DF3-opt2): none, so it is a metal. The density of states at the Fermi level, averaged over about 0.1 eV, is 0.38 per eV per atom."]}, "run_times": {"this_calculation": ["VASP, vdW-DF3-opt2 single point, 4 runs (6 atoms): from 34 s (63 k-points, spin-polarised, light settings) to 84 s (500 k-points) on 16 vCPUs (AMD EPYC), summing to 3.6 min.", "The learned potential PET-OMat, finite-difference Hessian to precondition DFT's relaxation, 2 runs (6 atoms): 8 s each on 4 vCPUs (Intel Xeon).", "VASP, vdW-DF3-opt2 relaxation, 2 runs (6 atoms): 3.1 min (500 k-points, 3 steps) and 3.2 min (240 k-points, 5 steps) on 16 vCPUs.", "VASP, vdW-DF3-opt2 single point with band energies (6 atoms, 500 k-points, bands at 356 k-points): 1.8 min on 16 vCPUs (AMD EPYC).", "Together these used 3.2 vCPU-hours."]}}